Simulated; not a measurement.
{"formula": "Li4RhIrO6", "space_group": "C2", "property": "altermagnetism and spin splitting", "method": {"name": "r²SCAN", "program": "dft", "known_error": "Its classing of a given order agreed with a second analysis for all 137 antiferromagnets in our tests, so it is as sure as the calculated order and structure."}, "notes": ["These values belong to the calculated collinear order, which may well not be the real one, and another order would have others.", "The values leave out spin–orbit coupling.", "The remaining notes are on the crystal's structure and ground state.", "The ground state's two gaps alone don't show whether spin–orbit coupling has inverted the bands.", "The magnetic orders were compared without spin–orbit coupling, which is strong on Ir, and can change which is lowest.", "r²SCAN can choose the wrong magnetic order, or give one to a crystal that really has none."], "caution": "The crystal's structure or ground state is in some doubt; see the notes after the results.", "structure": {"cell": {"a": 5.144, "b": 8.698, "c": 5.118, "beta": 110.02}, "sites": [["Li", "2a", 0, 0, 0], ["Li", "2a", 0, 0.3211, 0], ["Li", "2a", 0, 0.6632, 0], ["Li", "2b", 0, 0.1611, 0.5], ["Rh", "2b", 0, 0.8245, 0.5], ["Ir", "2b", 0, 0.4984, 0.5], ["O", "4c", 0.2406, 0.658, 0.7468], ["O", "4c", 0.2477, 0.4904, 0.27], ["O", "4c", 0.2462, 0.3373, 0.7308]], "relaxed_in": "r²SCAN", "starting_structure": "a calculated one from the Open Quantum Materials Database"}, "values": {"is_altermagnet": false, "largest_spin_moment_within_a_sphere_μB": 0.73}, "ground_state": {"method": "r²SCAN", "program": "dft", "energy_above_hull_meV_per_atom": 1, "magnetic_order": "antiferromagnetic", "kind_of_order_is_decided_in_this_method": false}, "notes_on_the_results": {"notes": ["In the calculated order, spins are parallel out to 5.05 Å, and opposed in all of the Ir–Ir pairs at 5.12 Å and in none at 5.14 Å. The real crystal's pattern can be another.", "It isn't an altermagnet, since a translation takes one spin's atoms to the other's, which makes the two spins' bands the same at every k-point. None of the orders that were searched is one.", "The remaining notes are on the crystal's structure and ground state.", "The magnetic order is undecided, since the lowest states are too close to rank with confidence.", "Without a U, the gap in r²SCAN of a compound with moments on an open d shell can be several times too narrow."]}}